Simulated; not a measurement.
{"material": "amorphous Be₀.₇B₀.₃O₀.₈₄N₀.₂₁ on GaN", "family": "amorphous insulators on GaN and silicon carbide", "design": {"channel": "GaN", "host": "Be", "guest": "B", "share": 0.3, "nitrogen": 0.2}, "what": "one periodic stack of amorphous Be₀.₇B₀.₃O₀.₈₄N₀.₂₁ and GaN(0001), with two interfaces", "formula": "Be54Ga120B23H18N137O72", "method": "Quenched from the melt with the learned potential PET-MAD, and partly relaxed in r²SCAN with the channel's inner planes held. The barriers use this stack's line-up, HSE06 edges for the channel, and dielectric-dependent PBE0 edges for the vibrating glass. The channel is two mirrored halves, whose backs are capped with hydrogen and face each other across a gap.", "check_against_measurements": {"summary": "Barriers for holes were compared with 18 photoemission values from three groups, mostly of simple oxides on GaN. A change of insulator within one group's values was 0.63 eV off, against 1.03 eV for predicting no change, but among the metal oxides alone it was hardly better than predicting no change. Barriers for electrons failed the same check (1.6 eV off, no better than no change), and oxynitrides, the interface's own dipole and the other properties are unchecked.", "properties": {"barrier for holes": {"bar": "missed, with an error in a change of 0.63 eV, where 0.5 was allowed and predicting no change gives 1.03", "least_change_taken_as_resolved": "0.65 eV"}}, "failed": {"barrier for electrons": "an error in a change of 1.63 eV, against a bar of 0.50 and 1.60 for predicting no change"}}, "known_limit": "Against 12 measured cases on GaN and SiC, ten of this method's conduction edges were within about 0.8 eV, as often high as low. MgO's was about 3 eV too low, and that of an oxide of Al and Ti 1.5 eV too high. So a change in the barrier for electrons between insulators was no better than predicting none.", "caveats": ["By our own rule, a cell is partly crystallised if its cations' strongest Bragg peak is over half a perfect crystal's. Glassy ones have 0.15 to 0.4 of it, and some lie between.", "The hybrid's gaps of these glasses can miss those of real films by about 2 eV either way. Silica's is 9.9 eV against a measured 8.9 (Afanas'ev and Stesmans, 2000), and MgO's barriers on GaN are 2.3 eV for holes and 0.1 for electrons, against a measured 1.2 and 2.8 (Supardan and colleagues, 2019)."], "quench_ps": 13.8, "partly_crystallised": false, "strongest_bragg_peak_of_the_cations": 0.158, "barriers_ev": {"electrons": 3.997, "holes": 0.318}, "r2scan_gap_at_one_k_point_ev": 0.094, "largest_force_left_ev_angstrom": 0.311, "structure_from_learned_potential": {"lattice_angstrom": [[9.567, 5.524, 0.0], [-9.567, 5.524, 0.0], [0.0, 0.0, 45.084]], "sites_fractional": [["Ga", 0.0062, 0.5159, 0.6234], ["Ga", 0.1692, 0.8381, 0.6163], ["Ga", 0.9966, 0.0089, 0.6246], ["Ga", 0.1637, 0.3374, 0.6225], ["Ga", 0.3436, 0.6798, 0.6206], ["Ga", 0.3341, 0.1777, 0.6212], ["Ga", 0.5118, 0.5044, 0.6236], ["Ga", 0.6763, 0.8367, 0.6223], ["Ga", 0.5061, 0.0034, 0.6191], ["Ga", 0.6658, 0.3326, 0.6216], ["Ga", 0.8369, 0.67, 0.6257], ["Ga", 0.8344, 0.1747, 0.6222], ["N", 0.1748, 0.6745, 0.6065], ["N", 0.3364, 0.0071, 0.6092], ["N", 0.1631, 0.1695, 0.6083], ["N", 0.3383, 0.5057, 0.6111], ["N", 0.5095, 0.8374, 0.6068], ["N", 0.5025, 0.3367, 0.6066], ["N", 0.6746, 0.6695, 0.6074], ["N", 0.8358, 0.0094, 0.6077], ["N", 0.6694, 0.1701, 0.6065], ["N", 0.8351, 0.5042, 0.6099], ["N", 0.0016, 0.8403, 0.6104], ["N", 0.0018, 0.3459, 0.609], ["Ga", 0.1673, 0.6658, 0.5633], ["Ga", 0.3349, 0.0023, 0.5639], ["Ga", 0.1652, 0.1664, 0.5649], ["Ga", 0.3347, 0.5002, 0.5656], ["Ga", 0.502, 0.8333, 0.5639], ["Ga", 0.5009, 0.3345, 0.5642], ["Ga", 0.6676, 0.6666, 0.5649], ["Ga", 0.8333, 0.0011, 0.5648], ["Ga", 0.6682, 0.1679, 0.5638], ["Ga", 0.8334, 0.5008, 0.5655], ["Ga", 0.9975, 0.8339, 0.5649], ["Ga", 0.9999, 0.3348, 0.5651], ["N", 0.0, 0.5, 0.5505], ["N", 0.1667, 0.8333, 0.5505], ["N", 0.0, 0.0, 0.5505], ["N", 0.1667, 0.3333, 0.5505], ["N", 0.3333, 0.6667, 0.5505], ["N", 0.3333, 0.1667, 0.5505], ["N", 0.5, 0.5, 0.5505], ["N", 0.6667, 0.8333, 0.5505], ["N", 0.5, 0.0, 0.5505], ["N", 0.6667, 0.3333, 0.5505], ["N", 0.8333, 0.6667, 0.5505], ["N", 0.8333, 0.1667, 0.5505], ["Ga", 0.0, 0.5, 0.5071], ["Ga", 0.1667, 0.8333, 0.5071], ["Ga", 0.0, 0.0, 0.5071], ["Ga", 0.1667, 0.3333, 0.5071], ["Ga", 0.3333, 0.6667, 0.5071], ["Ga", 0.3333, 0.1667, 0.5071], ["Ga", 0.5, 0.5, 0.5071], ["Ga", 0.6667, 0.8333, 0.5071], ["Ga", 0.5, 0.0, 0.5071], ["Ga", 0.6667, 0.3333, 0.5071], ["Ga", 0.8333, 0.6667, 0.5071], ["Ga", 0.8333, 0.1667, 0.5071], ["N", 0.1667, 0.6667, 0.4929], ["N", 0.3333, 1.0, 0.4929], ["N", 0.1667, 0.1667, 0.4929], ["N", 0.3333, 0.5, 0.4929], ["N", 0.5, 0.8333, 0.4929], ["N", 0.5, 0.3333, 0.4929], ["N", 0.6667, 0.6667, 0.4929], ["N", 0.8333, 1.0, 0.4929], ["N", 0.6667, 0.1667, 0.4929], ["N", 0.8333, 0.5, 0.4929], ["N", 0.0, 0.8333, 0.4929], ["N", 1.0, 0.3333, 0.4929], ["Ga", 0.1667, 0.6667, 0.4495], ["Ga", 0.3333, 1.0, 0.4495], ["Ga", 0.1667, 0.1667, 0.4495], ["Ga", 0.3333, 0.5, 0.4495], ["Ga", 0.5, 0.8333, 0.4495], ["Ga", 0.5, 0.3333, 0.4495], ["Ga", 0.6667, 0.6667, 0.4495], ["Ga", 0.8333, 1.0, 0.4495], ["Ga", 0.6667, 0.1667, 0.4495], ["Ga", 0.8333, 0.5, 0.4495], ["Ga", 0.0, 0.8333, 0.4495], ["Ga", 1.0, 0.3333, 0.4495], ["N", 0.0, 0.5, 0.4353], ["N", 0.1667, 0.8333, 0.4353], ["N", 0.0, 0.0, 0.4353], ["N", 0.1667, 0.3333, 0.4353], ["N", 0.3333, 0.6667, 0.4353], ["N", 0.3333, 0.1667, 0.4353], ["N", 0.5, 0.5, 0.4353], ["N", 0.6667, 0.8333, 0.4353], ["N", 0.5, 0.0, 0.4353], ["N", 0.6667, 0.3333, 0.4353], ["N", 0.8333, 0.6667, 0.4353], ["N", 0.8333, 0.1667, 0.4353], ["Ga", 0.0, 0.5, 0.3919], ["Ga", 0.1667, 0.8333, 0.3919], ["Ga", 0.0, 0.0, 0.3919], ["Ga", 0.1667, 0.3333, 0.3919], ["Ga", 0.3333, 0.6667, 0.3919], ["Ga", 0.3333, 0.1667, 0.3919], ["Ga", 0.5, 0.5, 0.3919], ["Ga", 0.6667, 0.8333, 0.3919], ["Ga", 0.5, 0.0, 0.3919], ["Ga", 0.6667, 0.3333, 0.3919], ["Ga", 0.8333, 0.6667, 0.3919], ["Ga", 0.8333, 0.1667, 0.3919], ["N", 0.1667, 0.6667, 0.3777], ["N", 0.3333, 1.0, 0.3777], ["N", 0.1667, 0.1667, 0.3777], ["N", 0.3333, 0.5, 0.3777], ["N", 0.5, 0.8333, 0.3777], ["N", 0.5, 0.3333, 0.3777], ["N", 0.6667, 0.6667, 0.3777], ["N", 0.8333, 1.0, 0.3777], ["N", 0.6667, 0.1667, 0.3777], ["N", 0.8333, 0.5, 0.3777], ["N", 0.0, 0.8333, 0.3777], ["N", 1.0, 0.3333, 0.3777], ["H", 0.3333, 1.0, 0.3551], ["H", 0.1667, 0.1667, 0.3551], ["H", 0.3333, 0.5, 0.3551], ["H", 0.5, 0.8333, 0.3551], ["H", 0.6667, 0.6667, 0.3551], ["H", 0.6667, 0.1667, 0.3551], ["H", 0.8333, 0.5, 0.3551], ["H", 0.0, 0.8333, 0.3551], ["H", 1.0, 0.3333, 0.3551], ["Ga", 0.0011, 0.5085, 0.0011], ["Ga", 0.1755, 0.8299, 0.9963], ["Ga", 0.9916, 0.9913, 0.0005], ["Ga", 0.1726, 0.342, 0.0], ["Ga", 0.328, 0.6623, 0.0009], ["Ga", 0.3259, 0.1673, 0.0001], ["Ga", 0.4995, 0.5075, 0.0017], ["Ga", 0.6654, 0.8342, 0.0082], ["Ga", 0.4993, 0.9968, 0.9977], ["Ga", 0.6602, 0.3312, 0.0053], ["Ga", 0.8366, 0.6669, 0.0025], ["Ga", 0.8352, 0.1671, 0.0006], ["N", 0.1689, 0.6689, 0.0161], ["N", 0.3364, 0.0045, 0.0122], ["N", 0.1578, 0.1649, 0.0128], ["N", 0.333, 0.5006, 0.0167], ["N", 0.496, 0.8309, 0.0141], ["N", 0.495, 0.3354, 0.0133], ["N", 0.6697, 0.6691, 0.0158], ["N", 0.8318, 0.0012, 0.0164], ["N", 0.6653, 0.166, 0.0133], ["N", 0.8273, 0.4956, 0.0153], ["N", 0.0085, 0.8335, 0.0133], ["N", 0.0016, 0.3376, 0.0123], ["Ga", 0.1673, 0.6679, 0.0582], ["Ga", 0.333, 0.9996, 0.0566], ["Ga", 0.1654, 0.1668, 0.0573], ["Ga", 0.3326, 0.5002, 0.0588], ["Ga", 0.4972, 0.8327, 0.0585], ["Ga", 0.4982, 0.3334, 0.0583], ["Ga", 0.667, 0.6657, 0.0593], ["Ga", 0.8349, 0.0014, 0.0594], ["Ga", 0.6662, 0.1652, 0.058], ["Ga", 0.8338, 0.5, 0.0589], ["Ga", 0.0031, 0.834, 0.0572], ["Ga", 0.0011, 0.3347, 0.0572], ["N", 0.0, 0.5, 0.0718], ["N", 0.1667, 0.8333, 0.0718], ["N", 0.0, 0.0, 0.0718], ["N", 0.1667, 0.3333, 0.0718], ["N", 0.3333, 0.6667, 0.0718], ["N", 0.3333, 0.1667, 0.0718], ["N", 0.5, 0.5, 0.0718], ["N", 0.6667, 0.8333, 0.0718], ["N", 0.5, 0.0, 0.0718], ["N", 0.6667, 0.3333, 0.0718], ["N", 0.8333, 0.6667, 0.0718], ["N", 0.8333, 0.1667, 0.0718], ["Ga", 0.0, 0.5, 0.1152], ["Ga", 0.1667, 0.8333, 0.1152], ["Ga", 0.0, 0.0, 0.1152], ["Ga", 0.1667, 0.3333, 0.1152], ["Ga", 0.3333, 0.6667, 0.1152], ["Ga", 0.3333, 0.1667, 0.1152], ["Ga", 0.5, 0.5, 0.1152], ["Ga", 0.6667, 0.8333, 0.1152], ["Ga", 0.5, 0.0, 0.1152], ["Ga", 0.6667, 0.3333, 0.1152], ["Ga", 0.8333, 0.6667, 0.1152], ["Ga", 0.8333, 0.1667, 0.1152], ["N", 0.1667, 0.6667, 0.1294], ["N", 0.3333, 1.0, 0.1294], ["N", 0.1667, 0.1667, 0.1294], ["N", 0.3333, 0.5, 0.1294], ["N", 0.5, 0.8333, 0.1294], ["N", 0.5, 0.3333, 0.1294], ["N", 0.6667, 0.6667, 0.1294], ["N", 0.8333, 1.0, 0.1294], ["N", 0.6667, 0.1667, 0.1294], ["N", 0.8333, 0.5, 0.1294], ["N", 0.0, 0.8333, 0.1294], ["N", 1.0, 0.3333, 0.1294], ["Ga", 0.1667, 0.6667, 0.1728], ["Ga", 0.3333, 1.0, 0.1728], ["Ga", 0.1667, 0.1667, 0.1728], ["Ga", 0.3333, 0.5, 0.1728], ["Ga", 0.5, 0.8333, 0.1728], ["Ga", 0.5, 0.3333, 0.1728], ["Ga", 0.6667, 0.6667, 0.1728], ["Ga", 0.8333, 1.0, 0.1728], ["Ga", 0.6667, 0.1667, 0.1728], ["Ga", 0.8333, 0.5, 0.1728], ["Ga", 0.0, 0.8333, 0.1728], ["Ga", 1.0, 0.3333, 0.1728], ["N", 0.0, 0.5, 0.187], ["N", 0.1667, 0.8333, 0.187], ["N", 0.0, 0.0, 0.187], ["N", 0.1667, 0.3333, 0.187], ["N", 0.3333, 0.6667, 0.187], ["N", 0.3333, 0.1667, 0.187], ["N", 0.5, 0.5, 0.187], ["N", 0.6667, 0.8333, 0.187], ["N", 0.5, 0.0, 0.187], ["N", 0.6667, 0.3333, 0.187], ["N", 0.8333, 0.6667, 0.187], ["N", 0.8333, 0.1667, 0.187], ["Ga", 0.0, 0.5, 0.2304], ["Ga", 0.1667, 0.8333, 0.2304], ["Ga", 0.0, 0.0, 0.2304], ["Ga", 0.1667, 0.3333, 0.2304], ["Ga", 0.3333, 0.6667, 0.2304], ["Ga", 0.3333, 0.1667, 0.2304], ["Ga", 0.5, 0.5, 0.2304], ["Ga", 0.6667, 0.8333, 0.2304], ["Ga", 0.5, 0.0, 0.2304], ["Ga", 0.6667, 0.3333, 0.2304], ["Ga", 0.8333, 0.6667, 0.2304], ["Ga", 0.8333, 0.1667, 0.2304], ["N", 0.1667, 0.6667, 0.2446], ["N", 0.3333, 1.0, 0.2446], ["N", 0.1667, 0.1667, 0.2446], ["N", 0.3333, 0.5, 0.2446], ["N", 0.5, 0.8333, 0.2446], ["N", 0.5, 0.3333, 0.2446], ["N", 0.6667, 0.6667, 0.2446], ["N", 0.8333, 1.0, 0.2446], ["N", 0.6667, 0.1667, 0.2446], ["N", 0.8333, 0.5, 0.2446], ["N", 0.0, 0.8333, 0.2446], ["N", 1.0, 0.3333, 0.2446], ["H", 0.3333, 1.0, 0.2673], ["H", 0.1667, 0.1667, 0.2673], ["H", 0.3333, 0.5, 0.2673], ["H", 0.5, 0.8333, 0.2673], ["H", 0.6667, 0.6667, 0.2673], ["H", 0.6667, 0.1667, 0.2673], ["H", 0.8333, 0.5, 0.2673], ["H", 0.0, 0.8333, 0.2673], ["H", 1.0, 0.3333, 0.2673], ["N", 0.4178, 0.3691, 0.8058], ["O", 0.2888, 0.6111, 0.9612], ["O", 0.2181, 0.2035, 0.7075], ["O", 0.0763, 0.8019, 0.7777], ["O", 0.2195, 0.5057, 0.778], ["O", 0.1637, 0.7263, 0.8542], ["B", 0.155, 0.3712, 0.773], ["Be", 0.5443, 0.661, 0.783], ["B", 0.0268, 0.2265, 0.8428], ["B", 0.956, 0.3024, 0.7356], ["O", 0.8026, 0.9225, 0.7072], ["O", 0.0091, 0.0449, 0.7438], ["N", 0.8579, 0.7577, 0.7452], ["B", 0.8326, 0.9276, 0.6767], ["B", 0.4096, 0.1799, 0.9412], ["N", 0.3093, 0.9723, 0.7975], ["B", 0.0377, 0.5828, 0.8441], ["O", 0.5974, 0.6489, 0.704], ["Be", 0.3705, 0.3228, 0.7199], ["Be", 0.5145, 0.1776, 0.8626], ["B", 0.1812, 0.6847, 0.7245], ["Be", 0.3127, 0.6645, 0.7749], ["Be", 0.1617, 0.6559, 0.9468], ["O", 0.8185, 0.7118, 0.8001], ["Be", 0.5878, 0.4524, 0.7549], ["O", 0.2792, 0.7438, 0.7468], ["N", 0.1031, 0.5978, 0.9115], ["Be", 0.1982, 0.75, 0.8939], ["O", 0.9202, 0.9507, 0.9621], ["O", 0.5442, 0.9774, 0.7495], ["O", 0.8639, 0.3473, 0.7315], ["O", 0.9235, 0.526, 0.8668], ["Be", 0.8162, 0.5219, 0.8434], ["B", 0.4636, 0.8659, 0.675], ["Be", 0.3399, 0.0882, 0.8254], ["Be", 0.9438, 0.5636, 0.9001], ["Be", 0.9481, 0.0316, 0.8923], ["N", 0.9498, 0.5847, 0.8175], ["O", 0.9797, 0.0237, 0.8013], ["Be", 0.6527, 0.0541, 0.887], ["O", 0.6318, 0.5329, 0.9087], ["N", 0.0892, 0.7454, 0.7164], ["B", 0.208, 0.9121, 0.7736], ["O", 0.3496, 0.7427, 0.6622], ["Be", 0.8899, 0.587, 0.9457], ["O", 0.2401, 0.9757, 0.6926], ["Be", 0.199, 0.2321, 0.944], ["O", 0.6216, 0.1104, 0.8601], ["O", 0.2322, 0.3733, 0.9589], ["O", 0.908, 0.5498, 0.7622], ["O", 0.8093, 0.4442, 0.924], ["Be", 0.3728, 0.9181, 0.9359], ["B", 0.0956, 0.4698, 0.9047], ["B", 0.9069, 0.5056, 0.7916], ["Be", 0.9797, 0.7503, 0.8079], ["N", 0.1987, 0.271, 0.7756], ["Be", 0.1955, 0.635, 0.6769], ["O", 0.3177, 0.7534, 0.8047], ["O", 0.4679, 0.2615, 0.7055], ["O", 0.9697, 0.3381, 0.9095], ["B", 0.3427, 0.5218, 0.9514], ["B", 0.7779, 0.6972, 0.7704], ["O", 0.0442, 0.86, 0.8339], ["O", 0.3022, 0.1821, 0.9582], ["O", 0.6327, 0.5952, 0.7685], ["O", 0.6852, 0.1619, 0.9156], ["O", 0.5488, 0.2897, 0.9447], ["N", 0.3912, 0.6826, 0.8573], ["O", 0.6244, 0.2761, 0.6608], ["O", 0.7744, 0.0866, 0.7835], ["O", 0.6197, 0.1345, 0.7086], ["Be", 0.5169, 0.3252, 0.6717], ["Be", 0.8187, 0.8005, 0.9507], ["O", 0.9982, 0.2475, 0.7133], ["O", 0.6054, 0.8913, 0.8932], ["B", 0.1895, 0.9018, 0.7178], ["O", 0.0581, 0.6094, 0.6611], ["O", 0.8182, 0.6643, 0.9623], ["O", 0.3408, 0.2291, 0.6606], ["O", 0.4053, 0.4242, 0.8777], ["Be", 0.2625, 0.682, 0.8363], ["Be", 0.7085, 0.6646, 0.6747], ["O", 0.1802, 0.583, 0.7079], ["Be", 0.5436, 0.3682, 0.8229], ["O", 0.356, 0.8259, 0.906], ["O", 0.6716, 0.372, 0.7452], ["Be", 0.2936, 0.0048, 0.8925], ["B", 0.5042, 0.5327, 0.6882], ["O", 0.1646, 0.3205, 0.8372], ["Be", 0.5876, 0.2527, 0.7209], ["O", 0.8245, 0.1362, 0.9605], ["Be", 0.9756, 0.2416, 0.6778], ["O", 0.5293, 0.9912, 0.6598], ["Be", 0.6378, 0.8077, 0.6977], ["N", 0.6939, 0.7671, 0.9269], ["O", 0.5308, 0.9866, 0.958], ["B", 0.3532, 0.3369, 0.7784], ["Be", 0.4443, 0.7999, 0.74], ["Be", 0.825, 0.3137, 0.917], ["N", 0.142, 0.8688, 0.8936], ["O", 0.2403, 0.9691, 0.7449], ["O", 0.2208, 0.1248, 0.8272], ["Be", 0.077, 0.0011, 0.8224], ["N", 0.3899, 0.0719, 0.9221], ["O", 0.5701, 0.2971, 0.8886], ["Be", 0.0703, 0.1074, 0.7737], ["Be", 0.4421, 0.7885, 0.8859], ["Be", 0.6644, 0.1626, 0.6732], ["N", 0.5162, 0.8673, 0.7045], ["N", 0.7084, 0.8204, 0.6622], ["O", 0.3967, 0.5488, 0.9202], ["Be", 0.56, 0.4462, 0.8752], ["Be", 0.1482, 0.8601, 0.856], ["O", 0.5275, 0.9765, 0.8077], ["O", 0.8617, 0.6801, 0.6682], ["O", 0.9935, 0.1584, 0.8702], ["Be", 0.3042, 0.1351, 0.6913], ["B", 0.702, 0.8822, 0.9111], ["Be", 0.6844, 0.6309, 0.8226], ["B", 0.8112, 0.4032, 0.7528], ["O", 0.0676, 0.1617, 0.9244], ["Be", 0.5505, 0.1861, 0.9134], ["O", 0.9271, 0.8859, 0.8889], ["Be", 0.2526, 0.308, 0.6794], ["O", 0.4826, 0.555, 0.9638], ["O", 0.0034, 0.3055, 0.7647], ["Be", 0.578, 0.1063, 0.828], ["O", 0.0086, 0.5824, 0.9646], ["O", 0.4276, 0.3641, 0.7516], ["O", 0.2404, 0.8203, 0.9588], ["N", 0.5678, 0.5014, 0.6635], ["Be", 0.2641, 0.2763, 0.8208], ["Be", 0.1969, 0.4576, 0.8542], ["Be", 0.06, 0.2639, 0.8988], ["O", 0.3713, 0.4426, 0.6975], ["Be", 0.6781, 0.0845, 0.9457], ["O", 0.4735, 0.7189, 0.7642], ["Be", 0.5579, 0.6015, 0.9299], ["O", 0.8204, 0.014, 0.9131], ["Be", 0.6189, 0.0056, 0.7793], ["B", 0.3352, 0.4669, 0.8944], ["O", 0.9224, 0.205, 0.8235], ["Be", 0.992, 0.6782, 0.6827], ["B", 0.5689, 0.0025, 0.72], ["Be", 0.9829, 0.7225, 0.7483], ["O", 0.5212, 0.2132, 0.8272], ["Be", 0.6467, 0.4031, 0.9172], ["Be", 0.9136, 0.0722, 0.9424], ["O", 0.3538, 0.043, 0.8611], ["Be", 0.8778, 0.2492, 0.7907], ["O", 0.9619, 0.0195, 0.6654], ["N", 0.6622, 0.5001, 0.8438], ["Be", 0.8702, 0.0644, 0.8045], ["N", 0.189, 0.4262, 0.8909], ["O", 0.1285, 0.3153, 0.6631], ["O", 0.8265, 0.1954, 0.6637], ["O", 0.8222, 0.358, 0.787], ["B", 0.3793, 0.8979, 0.8025], ["Be", 0.7607, 0.6833, 0.9072], ["O", 0.1177, 0.5175, 0.8383], ["B", 0.4869, 0.6882, 0.8379], ["Be", 0.8881, 0.904, 0.7334], ["Be", 0.0782, 0.1619, 0.7219], ["B", 0.0035, 0.8261, 0.8973], ["N", 0.5762, 0.6892, 0.8187], ["O", 0.9089, 0.6894, 0.9102]]}, "structure_after_r2scan": {"lattice_angstrom": [[9.567, 5.524, 0.0], [-9.567, 5.524, 0.0], [0.0, 0.0, 45.084]], "sites_fractional": [["Ga", 0.0063, 0.51, 0.618], ["Ga", 0.162, 0.8227, 0.6232], ["Ga", 0.9967, 0.0024, 0.624], ["Ga", 0.164, 0.3325, 0.623], ["Ga", 0.3461, 0.6772, 0.6202], ["Ga", 0.3323, 0.1706, 0.622], ["Ga", 0.5108, 0.5001, 0.6237], ["Ga", 0.6751, 0.8343, 0.6221], ["Ga", 0.5048, 0.0008, 0.6196], ["Ga", 0.6648, 0.3286, 0.6219], ["Ga", 0.8368, 0.6697, 0.6258], ["Ga", 0.8336, 0.1699, 0.6235], ["N", 0.1764, 0.6683, 0.6057], ["N", 0.3305, 0.9968, 0.6106], ["N", 0.1636, 0.166, 0.6082], ["N", 0.3377, 0.5019, 0.6108], ["N", 0.5099, 0.8366, 0.6063], ["N", 0.5012, 0.3315, 0.6067], ["N", 0.6736, 0.6664, 0.6073], ["N", 0.8363, 0.0071, 0.6076], ["N", 0.67, 0.1674, 0.6067], ["N", 0.8346, 0.5021, 0.6098], ["N", 0.0021, 0.8356, 0.6098], ["N", 0.001, 0.339, 0.6085], ["Ga", 0.1686, 0.6677, 0.5632], ["Ga", 0.3323, 0.9996, 0.5656], ["Ga", 0.1654, 0.1657, 0.5651], ["Ga", 0.3346, 0.4998, 0.5658], ["Ga", 0.5023, 0.8338, 0.5638], ["Ga", 0.5002, 0.3336, 0.5645], ["Ga", 0.6678, 0.6665, 0.565], ["Ga", 0.8336, 0.001, 0.5651], ["Ga", 0.668, 0.1672, 0.5643], ["Ga", 0.8319, 0.5008, 0.5651], ["Ga", 0.9994, 0.8338, 0.5659], ["Ga", 0.9997, 0.3328, 0.5648], ["N", 0.0, 0.5, 0.5505], ["N", 0.1667, 0.8333, 0.5505], ["N", 0.0, 0.0, 0.5505], ["N", 0.1667, 0.3333, 0.5505], ["N", 0.3333, 0.6667, 0.5505], ["N", 0.3333, 0.1667, 0.5505], ["N", 0.5, 0.5, 0.5505], ["N", 0.6667, 0.8333, 0.5505], ["N", 0.5, 0.0, 0.5505], ["N", 0.6667, 0.3333, 0.5505], ["N", 0.8333, 0.6667, 0.5505], ["N", 0.8333, 0.1667, 0.5505], ["Ga", 0.0, 0.5, 0.5071], ["Ga", 0.1667, 0.8333, 0.5071], ["Ga", 0.0, 0.0, 0.5071], ["Ga", 0.1667, 0.3333, 0.5071], ["Ga", 0.3333, 0.6667, 0.5071], ["Ga", 0.3333, 0.1667, 0.5071], ["Ga", 0.5, 0.5, 0.5071], ["Ga", 0.6667, 0.8333, 0.5071], ["Ga", 0.5, 0.0, 0.5071], ["Ga", 0.6667, 0.3333, 0.5071], ["Ga", 0.8333, 0.6667, 0.5071], ["Ga", 0.8333, 0.1667, 0.5071], ["N", 0.1667, 0.6667, 0.4929], ["N", 0.3333, 1.0, 0.4929], ["N", 0.1667, 0.1667, 0.4929], ["N", 0.3333, 0.5, 0.4929], ["N", 0.5, 0.8333, 0.4929], ["N", 0.5, 0.3333, 0.4929], ["N", 0.6667, 0.6667, 0.4929], ["N", 0.8333, 1.0, 0.4929], ["N", 0.6667, 0.1667, 0.4929], ["N", 0.8333, 0.5, 0.4929], ["N", 0.0, 0.8333, 0.4929], ["N", 1.0, 0.3333, 0.4929], ["Ga", 0.1667, 0.6667, 0.4495], ["Ga", 0.3333, 1.0, 0.4495], ["Ga", 0.1667, 0.1667, 0.4495], ["Ga", 0.3333, 0.5, 0.4495], ["Ga", 0.5, 0.8333, 0.4495], ["Ga", 0.5, 0.3333, 0.4495], ["Ga", 0.6667, 0.6667, 0.4495], ["Ga", 0.8333, 1.0, 0.4495], ["Ga", 0.6667, 0.1667, 0.4495], ["Ga", 0.8333, 0.5, 0.4495], ["Ga", 0.0, 0.8333, 0.4495], ["Ga", 1.0, 0.3333, 0.4495], ["N", 0.0, 0.5, 0.4353], ["N", 0.1667, 0.8333, 0.4353], ["N", 0.0, 0.0, 0.4353], ["N", 0.1667, 0.3333, 0.4353], ["N", 0.3333, 0.6667, 0.4353], ["N", 0.3333, 0.1667, 0.4353], ["N", 0.5, 0.5, 0.4353], ["N", 0.6667, 0.8333, 0.4353], ["N", 0.5, 0.0, 0.4353], ["N", 0.6667, 0.3333, 0.4353], ["N", 0.8333, 0.6667, 0.4353], ["N", 0.8333, 0.1667, 0.4353], ["Ga", 0.0, 0.5, 0.3919], ["Ga", 0.1667, 0.8333, 0.3919], ["Ga", 0.0, 0.0, 0.3919], ["Ga", 0.1667, 0.3333, 0.3919], ["Ga", 0.3333, 0.6667, 0.3919], ["Ga", 0.3333, 0.1667, 0.3919], ["Ga", 0.5, 0.5, 0.3919], ["Ga", 0.6667, 0.8333, 0.3919], ["Ga", 0.5, 0.0, 0.3919], ["Ga", 0.6667, 0.3333, 0.3919], ["Ga", 0.8333, 0.6667, 0.3919], ["Ga", 0.8333, 0.1667, 0.3919], ["N", 0.1667, 0.6667, 0.3777], ["N", 0.3333, 1.0, 0.3777], ["N", 0.1667, 0.1667, 0.3777], ["N", 0.3333, 0.5, 0.3777], ["N", 0.5, 0.8333, 0.3777], ["N", 0.5, 0.3333, 0.3777], ["N", 0.6667, 0.6667, 0.3777], ["N", 0.8333, 1.0, 0.3777], ["N", 0.6667, 0.1667, 0.3777], ["N", 0.8333, 0.5, 0.3777], ["N", 0.0, 0.8333, 0.3777], ["N", 1.0, 0.3333, 0.3777], ["H", 0.3333, 1.0, 0.3551], ["H", 0.1667, 0.1667, 0.3551], ["H", 0.3333, 0.5, 0.3551], ["H", 0.5, 0.8333, 0.3551], ["H", 0.6667, 0.6667, 0.3551], ["H", 0.6667, 0.1667, 0.3551], ["H", 0.8333, 0.5, 0.3551], ["H", 0.0, 0.8333, 0.3551], ["H", 1.0, 0.3333, 0.3551], ["Ga", 0.9951, 0.5049, 0.0001], ["Ga", 0.1749, 0.8277, 0.996], ["Ga", 0.9886, 0.9873, 0.0002], ["Ga", 0.1713, 0.3402, 0.9996], ["Ga", 0.3256, 0.6598, 0.9999], ["Ga", 0.3241, 0.1668, 0.0015], ["Ga", 0.4977, 0.5046, 0.0014], ["Ga", 0.6631, 0.8324, 0.0069], ["Ga", 0.4998, 0.9948, 0.9974], ["Ga", 0.6437, 0.3183, 0.9983], ["Ga", 0.8323, 0.6603, 0.0023], ["Ga", 0.8333, 0.1651, 0.0005], ["N", 0.1654, 0.6648, 0.0155], ["N", 0.3353, 0.0023, 0.0123], ["N", 0.1539, 0.1623, 0.0131], ["N", 0.3314, 0.4994, 0.0163], ["N", 0.4932, 0.8275, 0.0142], ["N", 0.4909, 0.3344, 0.0147], ["N", 0.6675, 0.6677, 0.0156], ["N", 0.8299, 0.9985, 0.0163], ["N", 0.6636, 0.1634, 0.0132], ["N", 0.8175, 0.4853, 0.0138], ["N", 0.0056, 0.8291, 0.0132], ["N", 0.0006, 0.3364, 0.0122], ["Ga", 0.1668, 0.6672, 0.0577], ["Ga", 0.3332, 0.9992, 0.0564], ["Ga", 0.1648, 0.1665, 0.0572], ["Ga", 0.3328, 0.5002, 0.0584], ["Ga", 0.4971, 0.8325, 0.058], ["Ga", 0.4995, 0.3338, 0.0578], ["Ga", 0.6667, 0.6658, 0.0589], ["Ga", 0.8342, 0.0011, 0.059], ["Ga", 0.6659, 0.1664, 0.0568], ["Ga", 0.8308, 0.4968, 0.0573], ["Ga", 0.0026, 0.8332, 0.0569], ["Ga", 0.0009, 0.3347, 0.0568], ["N", 0.0, 0.5, 0.0718], ["N", 0.1667, 0.8333, 0.0718], ["N", 0.0, 0.0, 0.0718], ["N", 0.1667, 0.3333, 0.0718], ["N", 0.3333, 0.6667, 0.0718], ["N", 0.3333, 0.1667, 0.0718], ["N", 0.5, 0.5, 0.0718], ["N", 0.6667, 0.8333, 0.0718], ["N", 0.5, 0.0, 0.0718], ["N", 0.6667, 0.3333, 0.0718], ["N", 0.8333, 0.6667, 0.0718], ["N", 0.8333, 0.1667, 0.0718], ["Ga", 0.0, 0.5, 0.1152], ["Ga", 0.1667, 0.8333, 0.1152], ["Ga", 0.0, 0.0, 0.1152], ["Ga", 0.1667, 0.3333, 0.1152], ["Ga", 0.3333, 0.6667, 0.1152], ["Ga", 0.3333, 0.1667, 0.1152], ["Ga", 0.5, 0.5, 0.1152], ["Ga", 0.6667, 0.8333, 0.1152], ["Ga", 0.5, 0.0, 0.1152], ["Ga", 0.6667, 0.3333, 0.1152], ["Ga", 0.8333, 0.6667, 0.1152], ["Ga", 0.8333, 0.1667, 0.1152], ["N", 0.1667, 0.6667, 0.1294], ["N", 0.3333, 1.0, 0.1294], ["N", 0.1667, 0.1667, 0.1294], ["N", 0.3333, 0.5, 0.1294], ["N", 0.5, 0.8333, 0.1294], ["N", 0.5, 0.3333, 0.1294], ["N", 0.6667, 0.6667, 0.1294], ["N", 0.8333, 1.0, 0.1294], ["N", 0.6667, 0.1667, 0.1294], ["N", 0.8333, 0.5, 0.1294], ["N", 0.0, 0.8333, 0.1294], ["N", 1.0, 0.3333, 0.1294], ["Ga", 0.1667, 0.6667, 0.1728], ["Ga", 0.3333, 1.0, 0.1728], ["Ga", 0.1667, 0.1667, 0.1728], ["Ga", 0.3333, 0.5, 0.1728], ["Ga", 0.5, 0.8333, 0.1728], ["Ga", 0.5, 0.3333, 0.1728], ["Ga", 0.6667, 0.6667, 0.1728], ["Ga", 0.8333, 1.0, 0.1728], ["Ga", 0.6667, 0.1667, 0.1728], ["Ga", 0.8333, 0.5, 0.1728], ["Ga", 0.0, 0.8333, 0.1728], ["Ga", 1.0, 0.3333, 0.1728], ["N", 0.0, 0.5, 0.187], ["N", 0.1667, 0.8333, 0.187], ["N", 0.0, 0.0, 0.187], ["N", 0.1667, 0.3333, 0.187], ["N", 0.3333, 0.6667, 0.187], ["N", 0.3333, 0.1667, 0.187], ["N", 0.5, 0.5, 0.187], ["N", 0.6667, 0.8333, 0.187], ["N", 0.5, 0.0, 0.187], ["N", 0.6667, 0.3333, 0.187], ["N", 0.8333, 0.6667, 0.187], ["N", 0.8333, 0.1667, 0.187], ["Ga", 0.0, 0.5, 0.2304], ["Ga", 0.1667, 0.8333, 0.2304], ["Ga", 0.0, 0.0, 0.2304], ["Ga", 0.1667, 0.3333, 0.2304], ["Ga", 0.3333, 0.6667, 0.2304], ["Ga", 0.3333, 0.1667, 0.2304], ["Ga", 0.5, 0.5, 0.2304], ["Ga", 0.6667, 0.8333, 0.2304], ["Ga", 0.5, 0.0, 0.2304], ["Ga", 0.6667, 0.3333, 0.2304], ["Ga", 0.8333, 0.6667, 0.2304], ["Ga", 0.8333, 0.1667, 0.2304], ["N", 0.1667, 0.6667, 0.2446], ["N", 0.3333, 1.0, 0.2446], ["N", 0.1667, 0.1667, 0.2446], ["N", 0.3333, 0.5, 0.2446], ["N", 0.5, 0.8333, 0.2446], ["N", 0.5, 0.3333, 0.2446], ["N", 0.6667, 0.6667, 0.2446], ["N", 0.8333, 1.0, 0.2446], ["N", 0.6667, 0.1667, 0.2446], ["N", 0.8333, 0.5, 0.2446], ["N", 0.0, 0.8333, 0.2446], ["N", 1.0, 0.3333, 0.2446], ["H", 0.3333, 1.0, 0.2673], ["H", 0.1667, 0.1667, 0.2673], ["H", 0.3333, 0.5, 0.2673], ["H", 0.5, 0.8333, 0.2673], ["H", 0.6667, 0.6667, 0.2673], ["H", 0.6667, 0.1667, 0.2673], ["H", 0.8333, 0.5, 0.2673], ["H", 0.0, 0.8333, 0.2673], ["H", 1.0, 0.3333, 0.2673], ["N", 0.4066, 0.3639, 0.8047], ["O", 0.2918, 0.607, 0.9602], ["O", 0.2208, 0.2038, 0.7084], ["O", 0.0738, 0.8113, 0.7776], ["O", 0.2085, 0.5021, 0.779], ["O", 0.164, 0.7325, 0.8545], ["B", 0.1464, 0.3693, 0.7728], ["Be", 0.5364, 0.6565, 0.7829], ["B", 0.0217, 0.222, 0.8429], ["B", 0.9527, 0.3034, 0.7371], ["O", 0.803, 0.9223, 0.7063], ["O", 0.0057, 0.0455, 0.7448], ["N", 0.8524, 0.7602, 0.7449], ["B", 0.8317, 0.9229, 0.6761], ["B", 0.417, 0.1657, 0.9476], ["N", 0.3079, 0.9768, 0.7979], ["B", 0.0373, 0.59, 0.8439], ["O", 0.5964, 0.6473, 0.7037], ["Be", 0.3731, 0.325, 0.7198], ["Be", 0.5171, 0.1793, 0.8634], ["B", 0.1714, 0.6877, 0.7227], ["Be", 0.3034, 0.6594, 0.7745], ["Be", 0.1607, 0.6524, 0.9461], ["O", 0.8213, 0.7234, 0.7998], ["Be", 0.5863, 0.4512, 0.7563], ["O", 0.2709, 0.7349, 0.7447], ["N", 0.107, 0.597, 0.9105], ["Be", 0.2006, 0.7523, 0.8936], ["O", 0.9193, 0.9452, 0.9618], ["O", 0.5405, 0.9719, 0.7503], ["O", 0.8607, 0.348, 0.7323], ["O", 0.9212, 0.535, 0.8666], ["Be", 0.8173, 0.5297, 0.8419], ["B", 0.4742, 0.8719, 0.6749], ["Be", 0.3413, 0.0903, 0.8267], ["Be", 0.9501, 0.5658, 0.8999], ["Be", 0.9394, 0.0184, 0.8904], ["N", 0.9529, 0.5936, 0.8172], ["O", 0.9813, 0.0343, 0.8038], ["Be", 0.6583, 0.0562, 0.8868], ["O", 0.6467, 0.5515, 0.9013], ["N", 0.0841, 0.7558, 0.7172], ["B", 0.2074, 0.9191, 0.7742], ["O", 0.3603, 0.7536, 0.6606], ["Be", 0.8893, 0.591, 0.9446], ["O", 0.2462, 0.9784, 0.6929], ["Be", 0.2035, 0.2272, 0.9442], ["O", 0.6267, 0.1129, 0.8602], ["O", 0.2346, 0.3689, 0.9588], ["O", 0.9072, 0.5536, 0.7622], ["O", 0.8101, 0.4446, 0.9213], ["Be", 0.379, 0.9146, 0.9365], ["B", 0.0977, 0.4679, 0.9042], ["B", 0.9071, 0.5113, 0.7917], ["Be", 0.9806, 0.7587, 0.8082], ["N", 0.1923, 0.2703, 0.7694], ["Be", 0.2065, 0.6776, 0.6744], ["O", 0.3089, 0.7528, 0.8036], ["O", 0.4708, 0.2637, 0.7055], ["O", 0.9716, 0.3359, 0.9095], ["B", 0.345, 0.5163, 0.9507], ["B", 0.7763, 0.7014, 0.7705], ["O", 0.043, 0.8649, 0.8349], ["O", 0.3047, 0.178, 0.9597], ["O", 0.6323, 0.5948, 0.7697], ["O", 0.6898, 0.1595, 0.9162], ["O", 0.5526, 0.2493, 0.9601], ["N", 0.3945, 0.696, 0.8566], ["O", 0.6256, 0.2757, 0.6609], ["O", 0.7682, 0.0863, 0.785], ["O", 0.6173, 0.1332, 0.7095], ["Be", 0.5171, 0.324, 0.672], ["Be", 0.8135, 0.794, 0.9513], ["O", 0.0073, 0.2583, 0.7154], ["O", 0.6067, 0.8938, 0.8935], ["B", 0.1918, 0.9087, 0.7188], ["O", 0.0935, 0.6975, 0.6573], ["O", 0.8104, 0.6572, 0.9624], ["O", 0.3406, 0.2271, 0.6607], ["O", 0.4075, 0.4413, 0.8727], ["Be", 0.2611, 0.6856, 0.8362], ["Be", 0.7034, 0.6636, 0.6745], ["O", 0.1667, 0.595, 0.7022], ["Be", 0.5366, 0.3664, 0.8216], ["O", 0.3572, 0.8297, 0.906], ["O", 0.6692, 0.3723, 0.7462], ["Be", 0.301, 0.0074, 0.8943], ["B", 0.5019, 0.5313, 0.6881], ["O", 0.1572, 0.3186, 0.8355], ["Be", 0.5854, 0.2514, 0.7223], ["O", 0.8266, 0.1327, 0.9605], ["Be", 0.9799, 0.2487, 0.6803], ["O", 0.5426, 0.9973, 0.6598], ["Be", 0.6381, 0.8071, 0.6981], ["N", 0.6914, 0.7665, 0.9274], ["O", 0.5338, 0.9733, 0.958], ["B", 0.3449, 0.3334, 0.7769], ["Be", 0.4376, 0.7927, 0.7395], ["Be", 0.8272, 0.3124, 0.9167], ["N", 0.1448, 0.8763, 0.8943], ["O", 0.2452, 0.9761, 0.7454], ["O", 0.223, 0.1284, 0.8306], ["Be", 0.0779, 0.0081, 0.8246], ["N", 0.3996, 0.0753, 0.9244], ["O", 0.5747, 0.2899, 0.8906], ["Be", 0.0623, 0.1054, 0.7749], ["Be", 0.4442, 0.796, 0.8854], ["Be", 0.667, 0.1639, 0.6744], ["N", 0.5179, 0.8679, 0.7046], ["N", 0.7031, 0.8191, 0.662], ["O", 0.398, 0.5406, 0.9191], ["Be", 0.5649, 0.4929, 0.8691], ["Be", 0.1491, 0.8664, 0.8566], ["O", 0.5209, 0.9735, 0.8086], ["O", 0.8564, 0.6826, 0.6681], ["O", 0.997, 0.1507, 0.87], ["Be", 0.3064, 0.1368, 0.6922], ["B", 0.7, 0.8819, 0.9119], ["Be", 0.6839, 0.638, 0.8202], ["B", 0.809, 0.405, 0.7538], ["O", 0.0716, 0.1599, 0.925], ["Be", 0.5578, 0.1823, 0.9141], ["O", 0.9122, 0.865, 0.8891], ["Be", 0.2484, 0.3044, 0.6804], ["O", 0.4851, 0.5479, 0.9626], ["O", 0.9937, 0.3026, 0.7665], ["Be", 0.5765, 0.1056, 0.8286], ["O", 0.006, 0.5783, 0.9633], ["O", 0.4286, 0.3662, 0.7512], ["O", 0.2418, 0.8159, 0.9589], ["N", 0.566, 0.5001, 0.6632], ["Be", 0.2718, 0.2807, 0.8255], ["Be", 0.1875, 0.4535, 0.8531], ["Be", 0.0615, 0.2587, 0.8991], ["O", 0.369, 0.4423, 0.6971], ["Be", 0.6797, 0.08, 0.9461], ["O", 0.4617, 0.7067, 0.7631], ["Be", 0.5618, 0.6023, 0.9284], ["O", 0.8238, 0.0108, 0.9126], ["Be", 0.6128, 0.002, 0.7805], ["B", 0.3351, 0.4706, 0.8924], ["O", 0.9125, 0.2052, 0.8257], ["Be", 0.9986, 0.7131, 0.683], ["B", 0.5678, 0.0009, 0.7211], ["Be", 0.9803, 0.7286, 0.7486], ["O", 0.5207, 0.2149, 0.8279], ["Be", 0.6787, 0.4288, 0.9038], ["Be", 0.9167, 0.0695, 0.9421], ["O", 0.3594, 0.0455, 0.8628], ["Be", 0.8704, 0.2499, 0.7924], ["O", 0.9618, 0.0044, 0.6642], ["N", 0.661, 0.5046, 0.8406], ["Be", 0.8634, 0.0655, 0.8064], ["N", 0.1883, 0.4234, 0.8898], ["O", 0.1258, 0.309, 0.6632], ["O", 0.8316, 0.1997, 0.6646], ["O", 0.8203, 0.3632, 0.7878], ["B", 0.3731, 0.8979, 0.803], ["Be", 0.7788, 0.7101, 0.904], ["O", 0.1154, 0.5219, 0.8386], ["B", 0.4893, 0.7007, 0.8371], ["Be", 0.8882, 0.9088, 0.7331], ["Be", 0.104, 0.1866, 0.7302], ["B", 0.0064, 0.8236, 0.8991], ["N", 0.5781, 0.6999, 0.8179], ["O", 0.9182, 0.6915, 0.9131]]}, "definitions": "The barrier for holes is the channel's valence edge less the insulator's, and that for electrons is the insulator's conduction edge less the channel's. By our own rule, the glass's valence edge passes over one filled level for every 20 anions, which in oxides usually puts it 0.2 to 0.7 eV under the highest, and with nitrogen can put it further. Its conduction edge passes over up to as many empty levels that are spread over fewer than ten atoms.", "run_times": ["r²SCAN and HSE06 on the channel's crystal (4 atoms): 11 s on 16 vCPUs (Intel Xeon).", "melt, quench and vibrations of the glass with PET-MAD, 6 runs (151 atoms): 2,880 to 4,145 s each on 4 vCPUs (AMD EPYC).", "r²SCAN relaxation of the glass in the DFT code, 6 runs (151 atoms): 141 to 444 s each on 16 vCPUs (Intel Xeon).", "levels of the glass in the DFT code, once with HSE06 and twice with dielectric-dependent PBE0, 6 runs (151 atoms): 191 to 449 s each on 16 vCPUs (Intel Xeon).", "melt and quench of the insulator on the channel with PET-MAD, 10 runs (334 atoms): 776 to 3,225 s each on 16 vCPUs (AMD EPYC, Intel Xeon).", "r²SCAN relaxation of the stack in the DFT code, 10 runs (424 atoms): 281 to 1,135 s each on 16 vCPUs (Intel Xeon)."]}